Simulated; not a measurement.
{"formula": "Rb3Os2Br9", "space_group": "P6_3/mmc", "property": "band gap", "method": {"name": "HSE06, without phonons or spin–orbit coupling, but for the values that name the coupling", "program": "dft", "known_error": "In our tests on 13 compounds of Ru, Rh or Os without moments, to which it gave under 2.3 eV, HSE06's gap was always wider than the measured one, by 0.35 eV on average."}, "notes": ["The change that spin–orbit coupling makes to the gap is from HSE06 made self-consistent with it."], "structure": {"cell": {"a": 7.366, "c": 17.78}, "sites": [["Rb", "2b", 0, 0, 0.25], ["Rb", "4f", "1/3", "2/3", 0.0692], ["Os", "4f", "1/3", "2/3", 0.6747], ["Br", "6h", 0.498, -0.004, 0.25], ["Br", "12k", 0.1741, 0.3482, 0.5926]], "relaxed_in": "r²SCAN+rVV10", "starting_structure": "a calculated one from the Materials Project"}, "values": {"band_gap_eV": 1.57, "gap_type": "indirect", "valence_top_at": "M", "conduction_bottom_at": "Γ", "least_direct_gap_eV": 1.76, "least_direct_gap_at": "Γ", "band_gap_with_spin_orbit_eV": 1.45, "least_direct_gap_with_spin_orbit_eV": 1.57}, "ground_state": {"method": "r²SCAN+rVV10", "program": "dft", "energy_above_hull_meV_per_atom": 60, "band_gap_eV": 0.61, "band_gap_with_spin_orbit_eV": 0.57, "magnetic_order": "none"}, "run_times": {"this_property": ["HSE06 single point with band energies (28 atoms, 18 k-points, bands at 2 k-points): 40 s on 32 vCPUs (AMD EPYC).", "HSE06 single point with band energies (28 atoms, 9 k-points, bands at 1 k-point): 25 s on 16 vCPUs (AMD EPYC).", "HSE06+SOC single point with band energies (28 atoms, 9 k-points, bands at 1 k-point): 1.9 min on 32 vCPUs (AMD EPYC).", "Together these used 89 vCPU-minutes."]}}